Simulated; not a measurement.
{"formula": "GaF3", "space_group": "R-3c", "property": "a calculation that gave no result", "of": "relaxed structure and ground state", "method": {"name": "SCAN", "program": "VASP 6.6.1", "in_general": "The crystal is relaxed with density functional theory in VASP, a plane-wave PAW code, using SCAN, a meta-GGA functional, with spin. DFT starts from a learned potential's guess (PET-MAD or PET-OMat) where that lies near the starting structure, and from the starting structure too where the guess goes far. A few collinear magnetic orders are tried wherever a moment survives, and the relaxation keeps the starting symmetry unless such an order lowers it. All this is at 0 K, for perfectly ordered crystals, without zero-point energy, spin–orbit coupling, a Hubbard U or long-range dispersion forces. VASP gives the energies, forces and stresses, and our own optimiser moves the atoms and the cell, with the stress corrected for the finite cutoff."}, "notes": ["Its times may leave out other runs that it had begun."], "structure": {"relaxed_in": null, "starting_structure": "a measured one from the Crystallography Open Database", "before_relaxation": {"space_group": "R-3c", "cell": {"a": 5.012, "c": 12.99}, "sites": [["Ga", "6b", 0, 0, 0], ["F", "18e", 0.3924, 0, 0.25]]}}, "notes_on_the_results": {"notes": ["The electrons did not reach self-consistency."]}, "run_times": {"this_calculation": ["VASP, SCAN single point (8 atoms, 4×4×4 k-mesh, spin-polarised, light settings): 33 min on 4 vCPUs (Intel Xeon).", "The learned potential PET-OMat, finite-difference Hessian to precondition DFT's relaxation (8 atoms): 11 s on 4 vCPUs (AMD EPYC).", "VASP, SCAN relaxation, with its SCF unconverged, 2 runs (8 atoms, 4×4×4 k-mesh): 39 to 47 min each on 4 vCPUs (Intel Xeon).", "VASP, check of an input that wasn't run, unfinished: 3 s on 4 vCPUs (Intel Xeon).", "Together these used 8.0 vCPU-hours."]}}